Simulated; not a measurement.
{"material": "amorphous SiO₂/largely crystalline HfO₂ with an oxide layer of 50% Na and 50% Nb", "family": "dipole layers between amorphous silica and largely crystalline hafnia", "design": {"dopant": "Na", "codopant": "Nb", "share": 50}, "added_cations_1e14_per_cm2": {"Na": 3.63, "Nb": 3.63}, "method": "Learned potentials made this structure. NEP89 quenched the two films, and PET-MAD relaxed them, and then, with every mass set to 25 u, melted the middle of the stack at 5000 K, held it at 3200 K for 4.5 ps, cooled it to 1400 K in 9 ps and then to 100 K, and relaxed it. r²SCAN at 500 eV (PAW, Γ point, dipole correction) then relaxed it for up to 12 steps, towards 0.12 eV/Å. Atoms tagged 0 stayed where the potentials put them, and those tagged 2 moved as one body. The undoped stacks' and crystalline oxides' values were calculated beforehand in the DFT code, with the same PAW files. A threshold shift is the vacuum step of a blank, which is the same stack with a layer of HfO₂, less this stack's.", "check_against_measurements": "This method missed its check: for six elements, differences between mean shifts were 0.32 V off, where 0.25 was allowed and predicting no change gives 0.44. That supports a large change's direction, and not its size. The other quantities are unchecked. No measured shift was compared for Na. No measured shift was compared for Nb.", "limits": "There is no silicon channel, gate metal or fixed charge, and the layer was put at the interface by hand. The potentials have no explicit long-range electrostatics. PET-MAD's energies favour large dipoles more than r²SCAN's do, so it probably exaggerates differences between layers. The slab's free faces can set its gap. The melt's height is fixed by an assumed volume for each oxide, which the added thickness mostly repeats.", "note": "This is one small glass. Its step scatters from glass to glass by 0.6 to 1.2 V, depending on the layer, so only the mean of many is a prediction. A state's shares are as the DFT code divides it among the atoms, and another division would give other shares.", "zero_of_the_shifts": "The blank only adds HfO₂ to HfO₂, which should shift nothing, yet its vacuum step lies 0.26 ± 0.05 V from that of the stack with no layer, for an unknown cause. So the zero of these shifts is unsure by about that much, and those from the blank were mostly more negative than the measured ones.", "threshold_shift_of_all_cells_V": {"mean": -1.181, "standard_error": 0.086, "cells": 126, "mean_from_the_stack_with_no_layer": -0.92}, "r2SCAN": {"vacuum_step_hafnia_less_silica_eV": -0.257, "slab_gap_eV": 3.126, "highest_filled_state_shares": {"Si": 0.0, "O": 0.95, "Hf": 0.05, "Na": 0.0, "Nb": 0.0}, "lowest_empty_state_shares": {"Si": 0.01, "O": 0.35, "Hf": 0.05, "Na": 0.0, "Nb": 0.59}, "threshold_shift_V": -1.538, "largest_force_left_eV_per_angstrom": 0.107, "dopants": {"Na": {"effective_coordination_number": 4.82, "oxygen_bond_angstrom": 2.425, "share_of_its_oxygens_on_Si": 0.24, "share_of_its_oxygens_on_Hf": 0.76}, "Nb": {"effective_coordination_number": 4.52, "oxygen_bond_angstrom": 1.911, "share_of_its_oxygens_on_Si": 0.0, "share_of_its_oxygens_on_Hf": 0.82}}, "Si_O_Si_bridges": 46, "oxygens_on_one_Si": 4, "O_O_bonds": 0}, "structure_from_the_learned_potentials": {"cell_angstrom": [10.5, 10.5, 29.0], "elements": "Si O O Si O O Si O O O O O O O O O O O Si Si O Si O O O O Si Si O O Si O O Si Si O Si O Si Si O O O O Si Si O O O O O O O Si Si O O O Si Si Si O O Si O O O Si O O O Si O O O O Hf O O O O Hf O O O O Hf O O O O O O Hf O Hf O O Hf O O O O Hf Hf Hf Hf Hf O Hf Hf Hf Hf O Hf Hf Hf O Hf O O O O Hf O Hf O O O O O O O O O O Hf O O Hf O Hf O O Na O O Nb O Na O O O O O Na Nb Na O O O Nb O Nb", "tags": "00100110100011011001000010011011101100100111100001101101110010010111010111121121111211222212122221221222112121112122112211122111221212221122211211111111111111111111", "positions_angstrom": [[9.808, 4.388, 6.094], [6.827, 3.411, 7.887], [9.487, 6.752, 12.195], [0.954, 9.727, 6.541], [6.502, 7.398, 5.545], [4.908, 6.656, 9.941], [2.988, 4.492, 9.237], [2.878, 5.903, 8.449], [8.654, 7.478, 9.86], [0.759, 0.532, 5.555], [5.803, 4.938, 6.097], [9.678, 7.114, 7.549], [5.347, 5.545, 12.313], [4.177, 1.069, 11.667], [9.866, 4.404, 7.708], [3.075, 8.372, 9.309], [9.548, 1.229, 11.981], [4.779, 7.23, 7.382], [6.358, 0.833, 6.529], [8.491, 0.208, 11.224], [8.28, 4.0, 5.699], [10.03, 7.358, 5.986], [0.396, 3.266, 5.601], [7.738, 0.859, 7.428], [6.474, 4.372, 10.323], [0.888, 8.255, 5.86], [6.811, 3.658, 6.291], [9.967, 6.934, 10.69], [2.262, 9.854, 11.354], [4.859, 0.7, 7.245], [0.04, 4.197, 9.157], [3.162, 7.31, 11.72], [5.904, 2.873, 12.383], [3.263, 0.778, 7.679], [5.839, 3.407, 9.15], [3.275, 4.8, 10.83], [3.914, 7.117, 8.725], [10.159, 9.804, 7.563], [5.699, 1.567, 11.392], [6.037, 6.415, 6.74], [4.265, 3.652, 8.706], [10.365, 3.604, 12.706], [5.824, 1.947, 9.829], [1.6, 3.748, 9.007], [4.166, 6.089, 11.276], [0.844, 1.93, 6.406], [7.196, 6.24, 7.899], [6.655, 10.052, 5.548], [10.175, 5.834, 5.419], [1.552, 1.861, 11.388], [10.459, 5.568, 9.991], [2.39, 1.992, 6.969], [0.765, 7.924, 10.627], [2.754, 0.854, 10.888], [7.415, 8.677, 5.942], [8.774, 9.286, 11.858], [9.937, 3.049, 10.143], [3.058, 0.92, 9.298], [9.21, 0.554, 8.075], [8.287, 7.394, 8.317], [0.011, 2.471, 11.553], [6.299, 2.237, 5.684], [8.869, 8.301, 5.298], [2.309, 8.342, 10.754], [10.222, 1.77, 7.605], [7.863, 4.608, 12.735], [6.94, 0.569, 11.621], [6.485, 4.343, 11.955], [7.6, 8.695, 7.584], [8.891, 0.344, 9.648], [2.43, 9.941, 7.209], [9.227, 4.284, 13.716], [1.741, 5.254, 16.135], [8.821, 9.182, 14.508], [9.5, 7.9, 19.853], [6.151, 9.037, 23.691], [4.427, 4.695, 19.36], [8.164, 9.432, 17.476], [2.653, 9.04, 23.693], [9.685, 0.258, 20.06], [1.388, 2.698, 19.002], [1.115, 7.725, 19.699], [3.575, 6.328, 14.261], [4.398, 6.634, 21.688], [6.186, 8.024, 12.945], [3.559, 3.278, 15.402], [4.396, 2.637, 23.265], [9.649, 6.598, 23.65], [0.9, 9.359, 21.88], [2.65, 3.785, 23.702], [9.41, 5.04, 20.041], [6.147, 1.344, 23.636], [6.245, 5.15, 20.051], [2.65, 10.474, 22.159], [0.892, 1.389, 21.68], [6.152, 10.475, 22.163], [4.396, 1.384, 21.679], [0.188, 8.05, 16.234], [9.651, 10.479, 22.166], [9.651, 9.042, 23.697], [2.549, 5.041, 20.022], [4.401, 9.357, 21.874], [7.9, 1.388, 21.683], [4.401, 7.891, 23.269], [0.932, 0.819, 19.117], [7.975, 0.111, 19.079], [0.897, 2.637, 23.27], [8.183, 7.857, 13.238], [6.144, 3.785, 23.692], [0.649, 4.464, 19.187], [8.108, 6.65, 19.499], [6.759, 6.024, 16.704], [7.902, 7.891, 23.27], [6.201, 0.08, 20.079], [6.148, 5.225, 22.169], [2.648, 5.226, 22.175], [10.389, 6.108, 16.404], [8.784, 3.224, 14.828], [0.9, 7.893, 23.275], [9.648, 1.346, 23.64], [7.407, 6.725, 14.808], [10.135, 4.051, 17.404], [9.915, 1.061, 17.434], [9.65, 5.228, 22.176], [7.903, 6.637, 21.688], [8.606, 2.787, 16.827], [0.808, 6.315, 18.378], [4.576, 2.803, 19.0], [7.9, 4.111, 21.882], [7.904, 9.36, 21.877], [8.614, 6.33, 17.499], [2.65, 6.598, 23.646], [5.381, 7.662, 15.983], [2.646, 1.343, 23.63], [0.899, 4.112, 21.888], [6.153, 6.595, 23.64], [4.485, 8.183, 17.877], [7.598, 1.837, 18.373], [4.395, 4.108, 21.877], [7.898, 2.639, 23.27], [9.647, 3.788, 23.702], [4.434, 0.878, 19.429], [5.576, 5.13, 15.116], [0.896, 6.64, 21.692], [1.511, 2.426, 16.244], [3.094, 7.813, 19.235], [0.552, 10.467, 15.278], [3.528, 5.017, 15.741], [6.351, 7.253, 18.426], [7.468, 3.243, 19.944], [4.42, 5.494, 17.495], [3.031, 8.498, 16.399], [7.132, 4.11, 17.053], [9.822, 5.539, 14.549], [4.801, 10.073, 18.003], [0.266, 9.965, 13.08], [5.399, 6.92, 14.275], [5.919, 2.814, 15.018], [2.66, 0.192, 20.062], [2.154, 0.609, 17.424], [0.839, 9.263, 18.47], [9.069, 10.249, 16.042], [7.896, 1.082, 15.699], [1.522, 9.486, 16.629]]}, "structure_after_r2SCAN": {"cell_angstrom": [10.5, 10.5, 29.0], "elements": "Si O O Si O O Si O O O O O O O O O O O Si Si O Si O O O O Si Si O O Si O O Si Si O Si O Si Si O O O O Si Si O O O O O O O Si Si O O O Si Si Si O O Si O O O Si O O O Si O O O O Hf O O O O Hf O O O O Hf O O O O O O Hf O Hf O O Hf O O O O Hf Hf Hf Hf Hf O Hf Hf Hf Hf O Hf Hf Hf O Hf O O O O Hf O Hf O O O O O O O O O O Hf O O Hf O Hf O O Na O O Nb O Na O O O O O Na Nb Na O O O Nb O Nb", "tags": "00100110100011011001000010011011101100100111100001101101110010010111010111121121111211222212122221221222112121112122112211122111221212221122211211111111111111111111", "positions_angstrom": [[9.808, 4.388, 6.094], [6.827, 3.411, 7.887], [9.543, 6.735, 12.19], [0.954, 9.727, 6.541], [6.502, 7.398, 5.545], [4.901, 6.639, 9.934], [2.983, 4.489, 9.23], [2.878, 5.903, 8.449], [8.66, 7.451, 9.857], [0.759, 0.532, 5.555], [5.803, 4.938, 6.097], [9.678, 7.114, 7.549], [5.353, 5.518, 12.266], [4.187, 1.054, 11.655], [9.866, 4.404, 7.708], [3.086, 8.382, 9.293], [9.58, 1.169, 11.951], [4.779, 7.23, 7.382], [6.358, 0.833, 6.529], [8.497, 0.168, 11.219], [8.28, 4.0, 5.699], [10.03, 7.358, 5.986], [0.396, 3.266, 5.601], [7.738, 0.859, 7.428], [6.486, 4.36, 10.29], [0.888, 8.255, 5.86], [6.811, 3.658, 6.291], [9.987, 6.924, 10.682], [2.267, 9.851, 11.335], [4.859, 0.7, 7.245], [0.047, 4.185, 9.158], [3.158, 7.309, 11.695], [5.909, 2.865, 12.348], [3.263, 0.778, 7.679], [5.835, 3.395, 9.144], [3.258, 4.792, 10.822], [3.914, 7.117, 8.725], [10.159, 9.804, 7.563], [5.708, 1.551, 11.373], [6.037, 6.415, 6.74], [4.265, 3.652, 8.706], [10.347, 3.539, 12.71], [5.817, 1.931, 9.808], [1.603, 3.737, 8.978], [4.153, 6.078, 11.272], [0.844, 1.93, 6.406], [7.196, 6.24, 7.899], [6.655, 10.052, 5.548], [10.175, 5.834, 5.419], [1.571, 1.866, 11.368], [10.484, 5.561, 9.976], [2.39, 1.992, 6.969], [0.769, 7.933, 10.585], [2.761, 0.849, 10.884], [7.415, 8.677, 5.942], [8.744, 9.24, 11.838], [9.949, 3.031, 10.135], [3.061, 0.918, 9.293], [9.21, 0.554, 8.075], [8.287, 7.394, 8.317], [0.018, 2.434, 11.546], [6.299, 2.237, 5.684], [8.869, 8.301, 5.298], [2.312, 8.342, 10.732], [10.222, 1.77, 7.605], [7.883, 4.605, 12.646], [6.951, 0.563, 11.604], [6.488, 4.332, 11.917], [7.6, 8.695, 7.584], [8.882, 0.321, 9.637], [2.43, 9.941, 7.209], [9.183, 4.22, 13.685], [1.758, 5.139, 16.131], [8.967, 9.045, 14.486], [9.339, 7.752, 19.793], [5.967, 8.819, 23.588], [4.293, 4.402, 19.272], [8.182, 9.326, 17.428], [2.468, 8.822, 23.589], [9.506, 0.061, 19.957], [1.285, 2.521, 18.937], [0.957, 7.65, 19.646], [3.593, 6.196, 14.174], [4.213, 6.416, 21.585], [6.191, 7.982, 12.953], [3.546, 3.141, 15.332], [4.211, 2.419, 23.161], [9.465, 6.38, 23.546], [0.715, 9.141, 21.776], [2.465, 3.567, 23.599], [9.253, 4.816, 19.942], [5.962, 1.126, 23.532], [6.07, 4.91, 19.95], [2.465, 10.256, 22.056], [0.707, 1.171, 21.576], [5.967, 10.257, 22.059], [4.211, 1.166, 21.576], [0.248, 7.912, 16.212], [9.466, 10.26, 22.062], [9.467, 8.824, 23.594], [2.433, 4.821, 19.925], [4.216, 9.139, 21.77], [7.715, 1.17, 21.58], [4.217, 7.673, 23.166], [0.772, 0.659, 19.1], [7.755, -0.12, 19.073], [0.712, 2.418, 23.166], [8.199, 7.792, 13.24], [5.96, 3.567, 23.589], [0.545, 4.296, 19.155], [8.01, 6.449, 19.433], [6.746, 5.838, 16.641], [7.718, 7.673, 23.167], [5.959, -0.056, 19.984], [5.963, 5.007, 22.065], [2.464, 5.008, 22.072], [10.394, 5.995, 16.39], [8.614, 3.174, 14.749], [0.716, 7.675, 23.171], [9.463, 1.128, 23.537], [7.398, 6.592, 14.729], [10.116, 3.914, 17.324], [10.077, 1.006, 17.243], [9.465, 5.01, 22.072], [7.718, 6.419, 21.584], [8.621, 2.645, 16.748], [0.685, 6.168, 18.385], [4.434, 2.527, 18.834], [7.716, 3.893, 21.779], [7.719, 9.142, 21.774], [8.578, 6.186, 17.404], [2.465, 6.38, 23.542], [5.385, 7.488, 15.954], [2.461, 1.125, 23.527], [0.714, 3.894, 21.784], [5.968, 6.377, 23.537], [4.415, 7.893, 17.825], [7.69, 1.598, 18.28], [4.21, 3.89, 21.774], [7.713, 2.421, 23.166], [9.462, 3.57, 23.598], [4.161, 0.595, 19.203], [5.581, 4.991, 15.049], [0.711, 6.421, 21.588], [1.604, 2.242, 16.391], [2.923, 7.678, 19.114], [0.725, 10.293, 15.248], [3.522, 4.878, 15.656], [6.308, 7.05, 18.375], [7.344, 3.068, 19.784], [4.364, 5.337, 17.445], [3.057, 8.304, 16.28], [7.117, 3.926, 17.052], [9.814, 5.442, 14.524], [4.824, 9.758, 17.896], [0.288, 9.807, 13.076], [5.409, 6.82, 14.231], [5.987, 2.706, 14.955], [2.45, -0.081, 20.014], [2.341, 0.387, 17.554], [0.672, 9.158, 18.381], [9.163, 10.116, 16.054], [7.996, 0.916, 15.607], [1.603, 9.335, 16.616]]}, "run_times": ["melt and quench of 2 cells with the learned potential PET-MAD, 64 runs (164 atoms): 2,143 to 8,063 s each on 4 vCPUs (AMD EPYC, Intel Xeon).", "r²SCAN relaxation, 127 runs (164 atoms): 98 to 1,112 s each on 16 vCPUs (AMD EPYC, Intel Xeon).", "HSE06 single point, 3 runs (164 atoms): 463 to 929 s each on 16 vCPUs (AMD EPYC, Intel Xeon)."]}